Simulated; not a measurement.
{"formula": "VI2", "space_group": "P-3m1", "property": "surface energy and band edges", "of": {"face": "(1 0 -1 3)", "termination": "I, with half a plane of V at 0.10 Å and I at 1.90 Å beneath it as cut"}, "method": {"name": "r²SCAN+U+rVV10 (U = 1 eV on V) on a slab, with HSE06 for the band edges that are marked so", "program": "dft"}, "notes": ["The cut isn't flat, but goes round some atoms.", "The cut breaks 5.8 V–I (2.86 Å) bonds per nm², for the two new faces together.", "With a U, the d or f electrons at a face may have several states, and no other was sought.", "The slab is bare and stoichiometric. A learned potential (PET-OMat) chose its cut and starting positions, from which r²SCAN+U+rVV10 relaxed it, with its middle held.", "The values leave out spin–orbit coupling.", "The remaining notes are on the crystal's structure and ground state.", "In our tests on five chlorides and bromides, the gap in r²SCAN with a U was up to 1.5 eV too narrow.", "r²SCAN+U+rVV10 can choose the wrong magnetic order, or give one to a crystal that really has none."], "caution": "Some of these results are doubtful; see the notes after them.", "structure": {"cell": {"a": 4.085, "c": 6.762}, "sites": [["V", "1a", 0, 0, 0], ["I", "2d", "1/3", "2/3", 0.2397]], "relaxed_in": "r²SCAN+U+rVV10 (U = 1 eV on V)", "starting_structure": "a calculated one from the Materials Project", "slab": {"atoms": 108, "thickness_A": 17.1, "surface_cell": {"a": 12.74, "b": 16.31, "gamma": 81.2}}}, "values": {"surface_energy_J_per_m2": null, "ionisation_energy_eV": null, "electron_affinity_eV": null}, "ground_state": {"method": "r²SCAN+U+rVV10", "program": "dft", "energy_above_hull_meV_per_atom": 0, "magnetic_order": "antiferromagnetic", "kind_of_order_is_decided_in_this_method": false}, "notes_on_the_results": {"notes": ["The slab, or the cell that it's set against, may not have kept the crystal's state of spins and orbitals, since the slab has under a quarter of that cell's gap. So its figures are unreliable, and none is given as a value.", "The remaining notes are on the crystal's structure and ground state.", "In its magnetic order, a distortion strains the crystal by up to 0.5% and shifts atoms by up to 0.02 Å, which is averaged out in the structure that is given."], "on_the_method": {"known_error": "None applies, since it gives no value."}}, "run_times": {"this_property": ["The learned potential PET-OMat, first guess at the structure, which DFT may not use (12 atoms): 13 s on 4 vCPUs (AMD EPYC).", "The learned potential PET-OMat, screening and relaxations of candidate slabs, 3 runs (at most 96 atoms): from 62 s (1 face) to 2.9 min (12 faces) on 16 vCPUs, summing to 5.7 min.", "r²SCAN+U+rVV10 relaxation in a fixed cell, 7 runs (spin-polarised, cell with vacuum): from 30 s (24 atoms, 8 k-points, 5 steps) to 5.8 min (72 atoms, 2 k-points, 10 steps) on 16 vCPUs (AMD EPYC), summing to 20 min.", "r²SCAN+U+rVV10 relaxation in a fixed cell (108 atoms, 4 k-points, spin-polarised, cell with vacuum, 7 steps): 8.9 min on 32 vCPUs (AMD EPYC).", "r²SCAN+U+rVV10 single point, 15 runs (spin-polarised): from 10 s (12 atoms, 40 k-points) to 11 min (108 atoms, 6 k-points, cell with vacuum) on 16 vCPUs (AMD EPYC), summing to 37 min.", "r²SCAN+U+rVV10 single point (24 atoms, 3 k-points, spin-polarised, cell with vacuum): 36 s on 4 vCPUs (AMD EPYC).", "r²SCAN+U+rVV10 single point with band energies, 4 runs (spin-polarised, cell with vacuum): from 80 s (36 atoms, 10 k-points, bands at 21 k-points) to 19 min (108 atoms, 6 k-points, bands at 14 k-points) on 16 vCPUs (AMD EPYC), summing to 50 min.", "r²SCAN+U+rVV10 single point with band energies (12 atoms, 30 k-points, bands at 1 k-point, spin-polarised): 23 s on 4 vCPUs (AMD EPYC).", "HSE06 single point with band energies (12 atoms, 30 k-points, bands at 8 k-points, spin-polarised): 2.8 min on 16 vCPUs (AMD EPYC).", "HSE06 single point, 3 runs (spin-polarised, cell with vacuum): from 99 s (24 atoms, 3 k-points) to 6.8 min (72 atoms, 1 k-point) on 16 vCPUs (AMD EPYC), summing to 13 min.", "HSE06 single point (72 atoms, 2 k-points, spin-polarised, cell with vacuum): 17 min on 32 vCPUs (Intel Xeon).", "Together these used 48 vCPU-hours.", "These runs were for 4 cuts of its faces together."]}}